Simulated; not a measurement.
{"formula": "Gd2SnS5", "space_group": "Pbam", "property": "lattice thermal conductivity", "of": {"temperature_K": 600}, "method": {"name": "the phonons' Boltzmann equation with three-phonon, four-phonon and isotope scattering but none by spins, and wave-like tunnelling between branches, on forces from r²SCAN", "program": "The DFT code, phono3py 4.13 and FourPhonon 1.3, with our own scripts for the force constants", "known_error": "In our test of r²SCAN near 300 K on 7 crystals with such strongly damped phonons, it was typically a factor of 1.4 from the measured value, and mostly too low. None of those was a metal or a magnet, or held hydrogen."}, "notes": ["The conductivity is a mean over directions, for the perfect lattice as it is at 0 K, whether or not that survives to this temperature.", "The forces are those of the antiferromagnetic state that was calculated, at 0 K. Heat that the spins carry is left out, and so is their scattering of phonons. That scattering would lower the lattice's part, above all where the spins are disordered. In our test at 300 K, MnF₂, MnO and MnTe, and NiO and Fe₂O₃ with a U, came out at 0.7 to 1.4 times their measured conductivities, but Cr₂O₃ at 3.4 times.", "The strongest bonds set the cubic forces' share, which says little of a loosely held atom.", "The carriers' medians are weighted by the heat that each mode carries, and that of the free path needn't be the product of the other two. These medians follow whichever modes still carry the heat, so more scattering can raise them.", "Branches are counted from the lowest at each wavevector.", "The phonons' mesh has 455 wavevectors, and a listed mode's share of the heat is that of all its equivalent wavevectors together. The modes nearest Γ also stand for the longer waves that the mesh misses, so their shares, and those of the lowest frequencies, depend on the mesh.", "Tunnelling between branches is in the conductivity, and is left out of the shares of the heat and of the medians.", "The heat capacity and the diffusivity too are the vibrations' alone.", "Wavevectors q are in the reciprocal axes of the conventional cell.", "The values leave out spin–orbit coupling.", "The remaining notes are on the crystal's structure and ground state.", "r²SCAN can choose the wrong magnetic order, or give one to a crystal that really has none."], "caution": "Some of these results are doubtful; see the notes after them.", "structure": {"cell": {"a": 7.794, "b": 11.368, "c": 3.836}, "sites": [["Gd", "4g", 0.0311, 0.327, 0], ["Sn", "2b", 0, 0, 0.5], ["S", "2d", 0, 0.5, 0.5], ["S", "4g", 0.1701, 0.0939, 0], ["S", "4h", 0.1737, 0.8058, 0.5]], "relaxed_in": "r²SCAN", "starting_structure": "a measured one from the Crystallography Open Database"}, "values": {"conductivity_W_per_m_K": 1.7, "conductivity_by_axis_W_per_m_K": {"a": 1.2, "b": 1.6, "c": 2.3}, "isotopically_pure_conductivity_W_per_m_K": 1.7, "conductivity_in_100_nm_grains_W_per_m_K": 1.4, "conductivity_by_axis_within_one_100_nm_grain_W_per_m_K": {"a": 1.1, "b": 1.4, "c": 1.9}, "frequency_below_which_heat_is_carried_in_100_nm_grains_cm-1": {"50%": 68, "90%": 187}, "percent_of_heat_by_the_lowest_three_branches_in_100_nm_grains": 42, "lattice_thermal_diffusivity_mm2_per_s": 0.9, "isochoric_heat_capacity_MJ_per_m3_K": 1.91, "heat_carriers": {"median_free_path_nm": 10, "median_speed_km_per_s": 2.3, "median_lifetime_ps": 4.4, "percent_of_heat_capacity_that_carries_half_the_heat": 1.3}, "frequency_below_which_heat_is_carried_cm-1": {"50%": 58, "90%": 152}, "percent_of_heat_by_frequency_cm-1": {"0 to 25": 14, "25 to 50": 31, "50 to 75": 17, "75 to 100": 12, "100 to 125": 10, "125 to 150": 5, "150 to 175": 2, "175 to 200": 1, "200 to 225": 1, "225 to 250": 1, "over 250": 4}, "percent_of_heat_by_branch": {"1": 17, "2": 16, "3": 17, "4": 5, "5": 5, "6": 3, "7 to 48": 37}, "modes_that_carry_the_most_heat": [{"branch": 3, "at": "q = (0, 0, 1/13)", "equivalent_wavevectors": 2, "frequency_cm-1": 35, "speed_km_per_s": 5.1, "lifetime_ps": 25, "percent_of_heat": 4.9}, {"branch": 3, "at": "q = (0, 1/5, 0)", "equivalent_wavevectors": 2, "frequency_cm-1": 29, "speed_km_per_s": 4.5, "lifetime_ps": 25, "percent_of_heat": 3.1}, {"branch": 1, "at": "q = (1/7, 1/5, 1/13)", "equivalent_wavevectors": 8, "frequency_cm-1": 28, "speed_km_per_s": 2.5, "lifetime_ps": 14, "percent_of_heat": 1.9}, {"branch": 2, "at": "q = (0, 1/5, 1/13)", "equivalent_wavevectors": 4, "frequency_cm-1": 24, "speed_km_per_s": 2.5, "lifetime_ps": 24, "percent_of_heat": 1.8}, {"branch": 2, "at": "q = (0, 1/5, 0)", "equivalent_wavevectors": 2, "frequency_cm-1": 19, "speed_km_per_s": 3.1, "lifetime_ps": 29, "percent_of_heat": 1.7}, {"branch": 3, "at": "q = (1/7, 0, 0)", "equivalent_wavevectors": 2, "frequency_cm-1": 27, "speed_km_per_s": 4.4, "lifetime_ps": 13, "percent_of_heat": 1.7}, {"branch": 1, "at": "q = (1/7, 0, 0)", "equivalent_wavevectors": 2, "frequency_cm-1": 16, "speed_km_per_s": 2.5, "lifetime_ps": 41, "percent_of_heat": 1.6}, {"branch": 3, "at": "q = (1/7, 0, 1/13)", "equivalent_wavevectors": 4, "frequency_cm-1": 44, "speed_km_per_s": 4.5, "lifetime_ps": 6.6, "percent_of_heat": 1.6}], "heat_capacity_weighted_anharmonic_linewidth_percent_of_frequency": 4.1, "cubic_forces_at_classical_thermal_displacements_percent_of_harmonic": 24, "four_phonon_percent_of_heat_carrying_phonons_scattering": 9, "tunnelling_percent_of_conductivity": 15}, "ground_state": {"method": "r²SCAN", "program": "dft", "energy_above_hull_meV_per_atom": 2, "magnetic_order": "antiferromagnetic"}, "notes_on_the_results": {"notes": ["The force constants were fitted to the forces in 86 randomly displaced supercells, without the long-range forces of Born charges, which couldn't be calculated.", "The conductivity would be 9% higher without four-phonon scattering, and unchanged in the relaxation-time approximation.", "Our own correction for the longest sound waves, which phono3py's mesh samples poorly, gives 11% of the conductivity.", "The grains' walls are taken to scatter every phonon. The conductivity in grains includes 0.25 W/(m K) of tunnelling, which was calculated again with the walls' scattering added to the modes' widths. The values by axis within one grain include tunnelling.", "Tunnelling isn't calculated again for the mean values without four-phonon scattering and with one isotope of each element, but is held at 0.25 W/(m K).", "By the fitted force constants, the lowest optical mode at Γ is 56 cm⁻¹, moving the atoms mostly along a, with 91% of its kinetic energy on Gd; and the lowest mode of the waves that double the cell, at q = (0, 1/2, 0), is 34 cm⁻¹, moving the atoms mostly along a, with 65% of its kinetic energy on Gd, 19% on S and 16% on Sn. Under 40 cm⁻¹ the fit can be off by tens of cm⁻¹, and can hide a weak instability. A mode can be low because its atoms are heavy, so these shares needn't show which atom is held most loosely.", "At 600 K its phonons are strongly damped. Heat then also shifts their frequencies, which is left out, and can change the value by a third or more.", "A separate calculation of its harmonic spectrum, by frozen waves, found no imaginary mode at its own wavevectors.", "The remaining notes are on the crystal's structure and ground state.", "In r²SCAN, a gap as narrow as this crystal's is often half the real one, or less."]}, "run_times": {"this_property": ["Drawing of randomly displaced supercells: 1 s on 4 vCPUs (AMD EPYC).", "r²SCAN single point, 90 runs (spin-polarised): from 45 s (48 atoms, 18 k-points) to 4.3 min (80 atoms, 18 k-points) on 16 vCPUs, summing to 2.6 h.", "PBEsol single point, 2 runs (16 atoms, spin-polarised): 16 s (24 k-points) and 52 s (128 k-points) on 4 vCPUs (AMD EPYC).", "PBEsol single point (16 atoms, 270 k-points, spin-polarised): 27 s on 16 vCPUs (AMD EPYC).", "PBEsol relaxation (16 atoms, 60 k-points, spin-polarised, 6 steps): 19 s on 16 vCPUs (AMD EPYC).", "PBEsol single point with band energies, 3 runs (16 atoms, 270 k-points, spin-polarised): from 24 s (bands at 7 k-points) to 96 s (bands at 121 k-points) on 16 vCPUs (AMD EPYC), summing to 2.5 min.", "phono3py and FourPhonon, phonon Boltzmann transport with three-phonon scattering and randomly sampled four-phonon processes, after a fit of force constants to given forces (16 atoms, 455 three-phonon q-points): 2.6 min on 16 vCPUs (AMD EPYC).", "Together these used 43 vCPU-hours."]}}